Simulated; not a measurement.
{"material": "amorphous Mg₂Nd₂O₅ on GaAs", "family": "amorphous insulators on silicon, germanium and other cubic channels", "design": {"channel": "GaAs", "host": "Mg", "guest": "Nd", "share": 0.5, "nitrogen": 0}, "what": "one periodic stack of amorphous Mg₂Nd₂O₅ and GaAs(001), with two interfaces", "formula": "Ga48Mg30Nd30As40O87", "method": "A stack is periodic, with two abrupt interfaces on GaAs(001), and has no native oxide, interlayer, hydrogen or fixed charge. Both of the channel's faces end in Ga. The insulator has just enough extra anions to take the electrons of the faces' cut bonds. The insulator was melted and quenched between the faces by the learned potential PET-MAD, with every mass set to 25 u, under restraints that keep the channel whole, its back bonds free of anions, the anions apart and the film unpolarised. Then r²SCAN relaxed it for up to about eight steps at one k-point, with the channel's inner planes held, and lined up the two sides by the potentials at their atoms. The insulator's edges are medians over 6 cells of the glass alone, which PET-MAD quenched and r²SCAN relaxed. They are from PBE0 with 1/ε∞ of exact exchange, in one snapshot of PET-MAD's zero-point and 300 K vibrations. The channel's edges are HSE06's at r²SCAN's lattice, with the valence edge raised as spin–orbit coupling raises r²SCAN's. The code is our DFT code, but for the channel's lattice and spin–orbit shift and the glass's ε∞, which are VASP's.", "check_against_measurements": {"summary": "This method failed its check, against internal photoemission from one group on 12 channels and photoemission from seven groups on silicon. Between channels, a change in the insulator's conduction edge over the channel's valence edge was 0.68 eV off (root mean square), where 0.5 was allowed and predicting no change gives 0.70. A change of insulator was 0.69 eV off for electrons, against 0.64, and 0.87 for holes, against 0.92. Without silica, both were about twice as far off as predicting no change. Against internal photoemission, the conduction edges of insulators other than silica lay 0.5 eV too low on silicon, on average, and 0.5 eV too high on germanium. Barriers for holes were 0.7 eV too high on average, and Al₂O₃'s and HfO₂'s on silicon 0.9 to 2.3 eV too high. Nine of the alloy channels weren't compared, SiGe among them. The channel's gap, which the barrier for electrons subtracts, is unchecked, as are the density, the permittivity and the bonds.", "properties": {}}, "known_limit": "Where our DFT code holds a lanthanide's 4f shell in the core, it uses pslibrary's PAW files with an added f projector. That projector was set by agreement with VASP, so a repeat in VASP isn't wholly independent.", "caveats": ["The potential feels no long-range field, and it sets where the ions near the interface end up, and so the interface's dipole. Melting eight pairs again in r²SCAN moved their mean barriers by up to 0.7 eV, and the standard errors leave that out.", "A stack has a gap if r²SCAN gives it over 0.3 eV at its one k-point. The others are averaged in, and the mean is unsound if they are the majority.", "The learned potential treated Nd as La. DFT has Nd with its 4f shell in the core, so the edges leave out any 4f levels.", "By our own rule, a cell is partly crystallised if its cations' strongest Bragg peak is over half a perfect crystal's. Glassy ones have 0.15 to 0.4 of it, and some lie between.", "The hybrid's gaps of these glasses can miss those of real films by about 2 eV either way. Silica's is 9.9 eV against a measured 8.9 (Afanas'ev and Stesmans, 2000)."], "this_stack": {"electron_barrier_ev": 2.035, "hole_barrier_ev": 1.967, "r2scan_gap_at_one_k_point_ev": 1.523}, "mean_of_all_stacks": {"electron_barrier_ev": 1.772, "hole_barrier_ev": 2.231, "percent_with_a_gap": 90.0}, "partly_crystallised": false, "strongest_bragg_peak_of_the_cations": 0.165, "mean_atom_of_the_channel_faces": {"bonds_to_insulator_anions": 1.938, "bonds_to_insulator_cations": 0.25, "bonds_along_the_face": 0.0, "share_with_under_four_bonds": 0.062}, "largest_force_left_ev_angstrom": 0.973, "quench_ps": 14.1, "structure_from_learned_potential": {"lattice_angstrom": [[11.336, 0.0, 0.0], [0.0, 11.336, 0.0], [0.0, 0.0, 33.05]], "sites_fractional": [["Ga", 0.0593, 0.0134, 0.4386], ["Ga", 0.25, 0.2357, 0.4257], ["Ga", 0.9714, 0.4862, 0.4246], ["Ga", 0.2741, 0.7635, 0.4253], ["Ga", 0.4601, 0.9936, 0.4353], ["Ga", 0.7746, 0.2601, 0.4347], ["Ga", 0.5404, 0.5083, 0.4316], ["Ga", 0.7255, 0.7521, 0.4264], ["As", 0.122, 0.3737, 0.3874], ["As", 0.3762, 0.1222, 0.383], ["As", 0.1311, 0.8747, 0.3854], ["As", 0.3863, 0.6138, 0.3897], ["As", 0.6353, 0.365, 0.3868], ["As", 0.8898, 0.1151, 0.3952], ["As", 0.6075, 0.8858, 0.3882], ["As", 0.8705, 0.635, 0.3851], ["Ga", 0.9972, 0.2445, 0.3449], ["Ga", 0.2495, 0.9992, 0.3415], ["Ga", 0.0021, 0.7528, 0.3427], ["Ga", 0.2499, 0.4989, 0.344], ["Ga", 0.5026, 0.2503, 0.3427], ["Ga", 0.7508, 0.0013, 0.3466], ["Ga", 0.5006, 0.7504, 0.3436], ["Ga", 0.7505, 0.5001, 0.3429], ["As", 0.125, 0.125, 0.3001], ["As", 0.375, 0.375, 0.3001], ["As", 0.125, 0.625, 0.3001], ["As", 0.375, 0.875, 0.3001], ["As", 0.625, 0.125, 0.3001], ["As", 0.875, 0.375, 0.3001], ["As", 0.625, 0.625, 0.3001], ["As", 0.875, 0.875, 0.3001], ["Ga", 0.0, 0.0, 0.2573], ["Ga", 0.25, 0.25, 0.2573], ["Ga", 0.0, 0.5, 0.2573], ["Ga", 0.25, 0.75, 0.2573], ["Ga", 0.5, 0.0, 0.2573], ["Ga", 0.75, 0.25, 0.2573], ["Ga", 0.5, 0.5, 0.2573], ["Ga", 0.75, 0.75, 0.2573], ["As", 0.125, 0.375, 0.2144], ["As", 0.375, 0.125, 0.2144], ["As", 0.125, 0.875, 0.2144], ["As", 0.375, 0.625, 0.2144], ["As", 0.625, 0.375, 0.2144], ["As", 0.875, 0.125, 0.2144], ["As", 0.625, 0.875, 0.2144], ["As", 0.875, 0.625, 0.2144], ["Ga", 0.0, 0.25, 0.1715], ["Ga", 0.25, 0.0, 0.1715], ["Ga", 0.0, 0.75, 0.1715], ["Ga", 0.25, 0.5, 0.1715], ["Ga", 0.5, 0.25, 0.1715], ["Ga", 0.75, 0.0, 0.1715], ["Ga", 0.5, 0.75, 0.1715], ["Ga", 0.75, 0.5, 0.1715], ["As", 0.125, 0.125, 0.1286], ["As", 0.375, 0.375, 0.1286], ["As", 0.125, 0.625, 0.1286], ["As", 0.375, 0.875, 0.1286], ["As", 0.625, 0.125, 0.1286], ["As", 0.875, 0.375, 0.1286], ["As", 0.625, 0.625, 0.1286], ["As", 0.875, 0.875, 0.1286], ["Ga", 0.0048, 0.9985, 0.0866], ["Ga", 0.2482, 0.2543, 0.0874], ["Ga", 0.0016, 0.4992, 0.085], ["Ga", 0.2529, 0.7489, 0.0854], ["Ga", 0.495, 0.0046, 0.0847], ["Ga", 0.7513, 0.2512, 0.0853], ["Ga", 0.5062, 0.4932, 0.0836], ["Ga", 0.7461, 0.7538, 0.0867], ["As", 0.1416, 0.3822, 0.041], ["As", 0.3705, 0.1367, 0.0434], ["As", 0.1358, 0.8804, 0.0435], ["As", 0.3731, 0.6177, 0.0395], ["As", 0.638, 0.3734, 0.0379], ["As", 0.8867, 0.1309, 0.0449], ["As", 0.6261, 0.8876, 0.0348], ["As", 0.8662, 0.6257, 0.0459], ["Ga", 0.0325, 0.2369, 0.0022], ["Ga", 0.241, 0.0233, 0.9986], ["Ga", 0.9884, 0.763, 0.01], ["Ga", 0.2795, 0.4769, 0.9888], ["Ga", 0.4906, 0.2619, 0.9984], ["Ga", 0.7911, 0.9995, 0.9973], ["Ga", 0.5451, 0.7019, 0.009], ["Ga", 0.7572, 0.5139, 0.9937], ["Nd", 0.5082, 0.6829, 0.7539], ["O", 0.5382, 0.1585, 0.9602], ["Nd", 0.1401, 0.6114, 0.7414], ["Mg", 0.599, 0.5049, 0.6543], ["O", 0.5601, 0.4356, 0.4834], ["Nd", 0.2287, 0.1114, 0.6482], ["O", 0.0361, 0.5391, 0.4723], ["O", 0.4133, 0.0392, 0.6146], ["O", 0.4446, 0.2632, 0.5429], ["Nd", 0.1848, 0.6381, 0.5951], ["Mg", 0.7543, 0.0093, 0.8986], ["O", 0.9823, 0.6025, 0.8021], ["Mg", 0.0216, 0.945, 0.7607], ["Mg", 0.8109, 0.8616, 0.607], ["Nd", 0.1975, 0.7893, 0.8254], ["O", 0.5603, 0.3078, 0.8226], ["Mg", 0.5598, 0.3751, 0.7629], ["O", 0.906, 0.3165, 0.5577], ["Nd", 0.8742, 0.4644, 0.7692], ["O", 0.8933, 0.8752, 0.9823], ["Nd", 0.0032, 0.4182, 0.6741], ["O", 0.9632, 0.1185, 0.7734], ["O", 0.3297, 0.0603, 0.7714], ["O", 0.1711, 0.676, 0.6673], ["O", 0.6516, 0.6212, 0.4483], ["O", 0.26, 0.9661, 0.5421], ["O", 0.4691, 0.5483, 0.8893], ["O", 0.6016, 0.9369, 0.916], ["O", 0.1609, 0.1308, 0.4565], ["O", 0.8897, 0.2447, 0.6857], ["O", 0.3399, 0.2393, 0.8695], ["O", 0.0123, 0.6429, 0.8926], ["O", 0.2811, 0.7581, 0.896], ["O", 0.856, 0.887, 0.8795], ["Mg", 0.3047, 0.0937, 0.8303], ["Mg", 0.5325, 0.4752, 0.9384], ["O", 0.8899, 0.726, 0.6336], ["O", 0.1302, 0.169, 0.5848], ["O", 0.8829, 0.894, 0.726], ["O", 0.6236, 0.8409, 0.8037], ["Nd", 0.849, 0.1654, 0.6193], ["O", 0.341, 0.5892, 0.7196], ["O", 0.3843, 0.7488, 0.6159], ["O", 0.6606, 0.869, 0.6354], ["O", 0.1729, 0.9137, 0.6221], ["O", 0.0508, 0.4726, 0.607], ["Mg", 0.5567, 0.735, 0.6253], ["O", 0.0344, 0.3959, 0.8849], ["O", 0.6203, 0.6024, 0.9738], ["Nd", 0.7119, 0.9931, 0.509], ["Nd", 0.0437, 0.8444, 0.6717], ["Mg", 0.7162, 0.3215, 0.6923], ["O", 0.6689, 0.3692, 0.5746], ["Mg", 0.5161, 0.2543, 0.4858], ["O", 0.0058, 0.3183, 0.9562], ["Nd", 0.8425, 0.2948, 0.9072], ["O", 0.7388, 0.6269, 0.7621], ["Mg", 0.7525, 0.2669, 0.5385], ["Mg", 0.4401, 0.1573, 0.7405], ["O", 0.2271, 0.5591, 0.8391], ["Mg", 0.3297, 0.903, 0.5929], ["O", 0.7117, 0.1179, 0.5665], ["Mg", 0.4958, 0.9605, 0.7881], ["Mg", 0.0177, 0.9635, 0.8667], ["O", 0.3497, 0.8867, 0.4533], ["O", 0.2024, 0.9817, 0.8567], ["O", 0.5174, 0.0703, 0.4795], ["Nd", 0.0518, 0.9604, 0.5652], ["Nd", 0.2639, 0.1747, 0.5229], ["Mg", 0.0553, 0.5333, 0.8501], ["Mg", 0.0245, 0.5009, 0.9383], ["Nd", 0.1476, 0.2098, 0.7478], ["O", 0.9927, 0.1364, 0.881], ["O", 0.0896, 0.7588, 0.5505], ["O", 0.856, 0.3945, 0.4555], ["O", 0.6397, 0.3704, 0.9078], ["Mg", 0.7287, 0.5035, 0.4823], ["O", 0.2075, 0.7074, 0.4724], ["Nd", 0.3413, 0.3899, 0.8197], ["Mg", 0.3053, 0.5882, 0.8927], ["Nd", 0.1529, 0.2473, 0.9026], ["O", 0.2143, 0.5204, 0.9402], ["O", 0.0558, 0.9277, 0.4862], ["Nd", 0.2376, 0.4981, 0.4847], ["Nd", 0.5319, 0.1826, 0.886], ["O", 0.7261, 0.1476, 0.8652], ["O", 0.3986, 0.858, 0.7047], ["Mg", 0.1273, 0.7266, 0.9266], ["O", 0.7114, 0.2132, 0.4841], ["O", 0.1403, 0.0207, 0.7095], ["Nd", 0.8246, 0.7744, 0.812], ["O", 0.3422, 0.3009, 0.4662], ["Mg", 0.2487, 0.9242, 0.9095], ["O", 0.9558, 0.5943, 0.7111], ["Mg", 0.9868, 0.0038, 0.9494], ["Nd", 0.4992, 0.4841, 0.559], ["Nd", 0.5318, 0.986, 0.6735], ["O", 0.7763, 0.4665, 0.6614], ["O", 0.383, 0.3137, 0.7561], ["O", 0.5806, 0.0506, 0.7428], ["O", 0.8236, 0.0776, 0.949], ["Nd", 0.5247, 0.822, 0.8644], ["O", 0.3044, 0.5451, 0.5471], ["Nd", 0.783, 0.6958, 0.694], ["Mg", 0.2754, 0.9242, 0.7387], ["O", 0.7142, 0.6822, 0.8668], ["Mg", 0.0725, 0.329, 0.574], ["O", 0.4039, 0.1707, 0.6829], ["O", 0.4122, 0.3887, 0.9721], ["O", 0.4651, 0.0162, 0.8451], ["O", 0.7894, 0.835, 0.4685], ["Mg", 0.2261, 0.8626, 0.4977], ["O", 0.68, 0.1645, 0.6602], ["O", 0.1301, 0.3557, 0.5196], ["O", 0.8522, 0.3395, 0.8296], ["O", 0.8399, 0.5019, 0.9468], ["O", 0.1762, 0.2958, 0.6771], ["O", 0.3365, 0.9734, 0.9571], ["O", 0.8426, 0.5551, 0.5222], ["Mg", 0.962, 0.4157, 0.5079], ["O", 0.5724, 0.663, 0.6809], ["O", 0.7228, 0.2844, 0.7548], ["O", 0.505, 0.5201, 0.7943], ["O", 0.3823, 0.8123, 0.796], ["O", 0.0672, 0.4044, 0.7452], ["Nd", 0.631, 0.4993, 0.8509], ["O", 0.5675, 0.4066, 0.7041], ["O", 0.4663, 0.4083, 0.6255], ["O", 0.1143, 0.1086, 0.9753], ["Mg", 0.3427, 0.7177, 0.6751], ["O", 0.0076, 0.8795, 0.8149], ["O", 0.9258, 0.9852, 0.6271], ["Mg", 0.7169, 0.2393, 0.8146], ["Nd", 0.82, 0.5259, 0.5915], ["O", 0.6275, 0.6002, 0.5993], ["Nd", 0.3663, 0.3933, 0.6884], ["Nd", 0.5346, 0.2119, 0.6038], ["O", 0.0331, 0.6642, 0.9704], ["Mg", 0.9857, 0.214, 0.8257], ["Nd", 0.9571, 0.7344, 0.4974], ["O", 0.1601, 0.2434, 0.8173], ["O", 0.8483, 0.8866, 0.5491], ["Nd", 0.847, 0.7226, 0.9209], ["Mg", 0.5069, 0.9924, 0.9605], ["O", 0.145, 0.8141, 0.7503], ["Nd", 0.7983, 0.0927, 0.7289], ["O", 0.0822, 0.8936, 0.921]]}, "structure_after_r2scan": {"lattice_angstrom": [[11.336, 0.0, 0.0], [0.0, 11.336, 0.0], [0.0, 0.0, 33.05]], "sites_fractional": [["Ga", 0.0507, 0.0031, 0.4387], ["Ga", 0.2279, 0.2355, 0.4268], ["Ga", 0.9581, 0.4947, 0.4268], ["Ga", 0.2855, 0.7614, 0.4276], ["Ga", 0.453, 0.0019, 0.4361], ["Ga", 0.7852, 0.2529, 0.4373], ["Ga", 0.5352, 0.505, 0.4318], ["Ga", 0.7105, 0.7454, 0.4284], ["As", 0.1101, 0.3791, 0.3883], ["As", 0.366, 0.1289, 0.3842], ["As", 0.1343, 0.8683, 0.3868], ["As", 0.3892, 0.6136, 0.3883], ["As", 0.6362, 0.359, 0.3891], ["As", 0.8908, 0.1125, 0.3936], ["As", 0.6018, 0.8862, 0.3888], ["As", 0.8606, 0.6384, 0.3853], ["Ga", 0.9958, 0.2443, 0.3447], ["Ga", 0.2477, 0.9972, 0.3426], ["Ga", 0.0013, 0.7519, 0.3438], ["Ga", 0.2481, 0.4984, 0.3451], ["Ga", 0.5013, 0.2498, 0.344], ["Ga", 0.7491, 0.9993, 0.3474], ["Ga", 0.5003, 0.7502, 0.3433], ["Ga", 0.7472, 0.4965, 0.344], ["As", 0.125, 0.125, 0.3001], ["As", 0.375, 0.375, 0.3001], ["As", 0.125, 0.625, 0.3001], ["As", 0.375, 0.875, 0.3001], ["As", 0.625, 0.125, 0.3001], ["As", 0.875, 0.375, 0.3001], ["As", 0.625, 0.625, 0.3001], ["As", 0.875, 0.875, 0.3001], ["Ga", 0.0, 0.0, 0.2573], ["Ga", 0.25, 0.25, 0.2573], ["Ga", 0.0, 0.5, 0.2573], ["Ga", 0.25, 0.75, 0.2573], ["Ga", 0.5, 0.0, 0.2573], ["Ga", 0.75, 0.25, 0.2573], ["Ga", 0.5, 0.5, 0.2573], ["Ga", 0.75, 0.75, 0.2573], ["As", 0.125, 0.375, 0.2144], ["As", 0.375, 0.125, 0.2144], ["As", 0.125, 0.875, 0.2144], ["As", 0.375, 0.625, 0.2144], ["As", 0.625, 0.375, 0.2144], ["As", 0.875, 0.125, 0.2144], ["As", 0.625, 0.875, 0.2144], ["As", 0.875, 0.625, 0.2144], ["Ga", 0.0, 0.25, 0.1715], ["Ga", 0.25, 0.0, 0.1715], ["Ga", 0.0, 0.75, 0.1715], ["Ga", 0.25, 0.5, 0.1715], ["Ga", 0.5, 0.25, 0.1715], ["Ga", 0.75, 0.0, 0.1715], ["Ga", 0.5, 0.75, 0.1715], ["Ga", 0.75, 0.5, 0.1715], ["As", 0.125, 0.125, 0.1286], ["As", 0.375, 0.375, 0.1286], ["As", 0.125, 0.625, 0.1286], ["As", 0.375, 0.875, 0.1286], ["As", 0.625, 0.125, 0.1286], ["As", 0.875, 0.375, 0.1286], ["As", 0.625, 0.625, 0.1286], ["As", 0.875, 0.875, 0.1286], ["Ga", 0.0037, 0.9973, 0.086], ["Ga", 0.2479, 0.2541, 0.086], ["Ga", 0.0025, 0.4979, 0.0846], ["Ga", 0.2506, 0.7505, 0.0849], ["Ga", 0.4929, 0.0057, 0.084], ["Ga", 0.75, 0.2508, 0.0847], ["Ga", 0.5055, 0.493, 0.0833], ["Ga", 0.7466, 0.753, 0.0867], ["As", 0.1367, 0.3797, 0.039], ["As", 0.3649, 0.1321, 0.041], ["As", 0.1274, 0.8744, 0.0414], ["As", 0.3701, 0.6184, 0.0401], ["As", 0.6328, 0.3708, 0.0371], ["As", 0.8807, 0.125, 0.0444], ["As", 0.6253, 0.8854, 0.0372], ["As", 0.8651, 0.6226, 0.0461], ["Ga", 0.0231, 0.23, 0.0014], ["Ga", 0.227, 0.0182, 0.9963], ["Ga", 0.9778, 0.7583, 0.006], ["Ga", 0.2769, 0.4823, 0.9885], ["Ga", 0.4812, 0.2645, 0.9959], ["Ga", 0.7813, 0.9921, 0.9968], ["Ga", 0.5398, 0.7061, 0.0093], ["Ga", 0.7523, 0.5152, 0.9941], ["Nd", 0.477, 0.6712, 0.7534], ["O", 0.5165, 0.1618, 0.9558], ["Nd", 0.117, 0.5995, 0.7356], ["Mg", 0.5824, 0.4962, 0.6586], ["O", 0.5282, 0.4324, 0.4832], ["Nd", 0.2084, 0.0984, 0.6492], ["O", 0.0258, 0.5541, 0.473], ["O", 0.3937, 0.0266, 0.6156], ["O", 0.409, 0.2574, 0.5462], ["Nd", 0.1489, 0.6309, 0.5965], ["Mg", 0.7281, 0.0019, 0.8997], ["O", 0.0046, 0.5906, 0.7981], ["Mg", 0.9927, 0.9299, 0.7599], ["Mg", 0.7912, 0.8507, 0.6079], ["Nd", 0.155, 0.7675, 0.8247], ["O", 0.5356, 0.3024, 0.8237], ["Mg", 0.5362, 0.3655, 0.7639], ["O", 0.8757, 0.2932, 0.5761], ["Nd", 0.868, 0.4677, 0.7739], ["O", 0.8805, 0.869, 0.98], ["Nd", 0.9713, 0.3957, 0.6751], ["O", 0.9408, 0.1043, 0.7726], ["O", 0.2992, 0.0524, 0.77], ["O", 0.1418, 0.6743, 0.6662], ["O", 0.6477, 0.6107, 0.452], ["O", 0.2397, 0.9645, 0.5418], ["O", 0.4753, 0.5845, 0.8926], ["O", 0.5752, 0.9288, 0.9163], ["O", 0.1447, 0.1256, 0.4573], ["O", 0.8627, 0.2221, 0.6872], ["O", 0.3143, 0.2337, 0.8713], ["O", 0.028, 0.6677, 0.8812], ["O", 0.2769, 0.7604, 0.892], ["O", 0.8269, 0.8794, 0.8786], ["Mg", 0.272, 0.0824, 0.8288], ["Mg", 0.5334, 0.4859, 0.9384], ["O", 0.8699, 0.7192, 0.636], ["O", 0.1155, 0.1595, 0.5848], ["O", 0.8529, 0.8823, 0.7237], ["O", 0.583, 0.8145, 0.8088], ["Nd", 0.8158, 0.145, 0.6234], ["O", 0.3187, 0.5748, 0.7149], ["O", 0.3639, 0.7361, 0.616], ["O", 0.6373, 0.8649, 0.6352], ["O", 0.1532, 0.9059, 0.6217], ["O", 0.0223, 0.4699, 0.609], ["Mg", 0.5378, 0.725, 0.6289], ["O", 0.0161, 0.3997, 0.8874], ["O", 0.6177, 0.6062, 0.9757], ["Nd", 0.6958, 0.9979, 0.5081], ["Nd", 0.0226, 0.8439, 0.6715], ["Mg", 0.6876, 0.305, 0.6941], ["O", 0.6524, 0.3858, 0.5567], ["Mg", 0.4725, 0.2629, 0.489], ["O", 0.9893, 0.309, 0.9557], ["Nd", 0.8227, 0.2951, 0.9048], ["O", 0.7279, 0.6203, 0.7655], ["Mg", 0.7444, 0.253, 0.5411], ["Mg", 0.4161, 0.1427, 0.7402], ["O", 0.2269, 0.5381, 0.8417], ["Mg", 0.309, 0.8924, 0.5928], ["O", 0.6754, 0.1161, 0.5688], ["Mg", 0.4661, 0.9444, 0.7897], ["Mg", 0.9904, 0.9511, 0.8646], ["O", 0.3486, 0.8912, 0.4544], ["O", 0.1679, 0.9665, 0.8522], ["O", 0.5173, 0.087, 0.478], ["Nd", 0.036, 0.9566, 0.567], ["Nd", 0.2312, 0.1707, 0.5249], ["Mg", 0.0546, 0.5249, 0.8505], ["Mg", 0.0137, 0.4843, 0.9431], ["Nd", 0.1223, 0.1948, 0.7464], ["O", 0.9694, 0.1276, 0.8808], ["O", 0.0791, 0.7581, 0.5483], ["O", 0.8474, 0.3962, 0.4579], ["O", 0.6231, 0.3723, 0.9047], ["Mg", 0.6987, 0.4914, 0.4942], ["O", 0.2328, 0.6938, 0.474], ["Nd", 0.3178, 0.3707, 0.8186], ["Mg", 0.3041, 0.5871, 0.8918], ["Nd", 0.126, 0.2393, 0.9001], ["O", 0.209, 0.5343, 0.9411], ["O", 0.0382, 0.9137, 0.485], ["Nd", 0.2201, 0.4935, 0.4898], ["Nd", 0.5094, 0.1811, 0.8839], ["O", 0.7032, 0.1423, 0.8659], ["O", 0.3734, 0.8469, 0.7031], ["Mg", 0.128, 0.7184, 0.9261], ["O", 0.7583, 0.182, 0.487], ["O", 0.1145, 0.0133, 0.7071], ["Nd", 0.7883, 0.7694, 0.8132], ["O", 0.3093, 0.3037, 0.4692], ["Mg", 0.2255, 0.9238, 0.9053], ["O", 0.9266, 0.5688, 0.7107], ["Mg", 0.9702, 0.0032, 0.9466], ["Nd", 0.4689, 0.4735, 0.5659], ["Nd", 0.5084, 0.9742, 0.6747], ["O", 0.7525, 0.4352, 0.6589], ["O", 0.3575, 0.3002, 0.7548], ["O", 0.5557, 0.0315, 0.7438], ["O", 0.8047, 0.0726, 0.9489], ["Nd", 0.4796, 0.8186, 0.8692], ["O", 0.2755, 0.5334, 0.5529], ["Nd", 0.7691, 0.6932, 0.6977], ["Mg", 0.2551, 0.9013, 0.7423], ["O", 0.753, 0.6335, 0.8615], ["Mg", 0.0457, 0.3199, 0.5781], ["O", 0.383, 0.1589, 0.6822], ["O", 0.41, 0.3979, 0.9715], ["O", 0.431, 0.0089, 0.846], ["O", 0.7644, 0.8357, 0.4703], ["Mg", 0.202, 0.8443, 0.5016], ["O", 0.6462, 0.1485, 0.6625], ["O", 0.095, 0.3518, 0.5225], ["O", 0.8362, 0.3298, 0.8303], ["O", 0.8301, 0.4961, 0.9467], ["O", 0.1545, 0.2819, 0.6766], ["O", 0.3167, 0.9679, 0.9536], ["O", 0.8334, 0.5551, 0.5259], ["Mg", 0.9492, 0.433, 0.5072], ["O", 0.5668, 0.658, 0.6854], ["O", 0.6973, 0.2694, 0.7561], ["O", 0.4772, 0.5109, 0.7938], ["O", 0.3414, 0.8021, 0.7897], ["O", 0.0409, 0.3863, 0.743], ["Nd", 0.607, 0.5006, 0.849], ["O", 0.5441, 0.3975, 0.7061], ["O", 0.4551, 0.3856, 0.6274], ["O", 0.1035, 0.106, 0.9726], ["Mg", 0.3119, 0.7113, 0.6734], ["O", 0.9732, 0.8639, 0.8132], ["O", 0.9109, 0.9735, 0.626], ["Mg", 0.6958, 0.2359, 0.8157], ["Nd", 0.7944, 0.5052, 0.5938], ["O", 0.6031, 0.586, 0.6034], ["Nd", 0.3465, 0.375, 0.6887], ["Nd", 0.506, 0.1906, 0.6044], ["O", 0.0146, 0.657, 0.9651], ["Mg", 0.9629, 0.1985, 0.824], ["Nd", 0.92, 0.7397, 0.5035], ["O", 0.1377, 0.2317, 0.8172], ["O", 0.8342, 0.8829, 0.5497], ["Nd", 0.8586, 0.7113, 0.915], ["Mg", 0.4841, 0.9961, 0.9587], ["O", 0.1124, 0.7997, 0.7474], ["Nd", 0.7729, 0.084, 0.7307], ["O", 0.0648, 0.8852, 0.9214]]}, "definitions": "The barrier for holes is the channel's valence edge less the insulator's, and that for electrons is the insulator's conduction edge less the channel's. By our own rule, the glass's valence edge passes over one filled level for every 20 anions, which in oxides usually puts it 0.2 to 0.7 eV under the highest, and with nitrogen can put it further. Its conduction edge passes over up to as many empty levels that are spread over fewer than ten atoms.", "run_times": ["r²SCAN and HSE06 on the channel's crystal in our DFT code (8 atoms): 46 s on 16 vCPUs (Intel Xeon).", "melt, quench and vibrations of the glass with PET-MAD, 6 runs (108 atoms): 1,228 to 2,062 s each on 4 vCPUs (AMD EPYC, Intel Xeon).", "r²SCAN relaxation of the glass in our DFT code, 6 runs (108 atoms): 171 to 742 s each on 16 vCPUs (AMD EPYC, Intel Xeon).", "levels of the glass in our DFT code, once with HSE06 and twice with dielectric-dependent PBE0, 6 runs (108 atoms): 230 to 869 s each on 16 vCPUs (AMD EPYC, Intel Xeon).", "melt and quench of the insulator on the channel with PET-MAD, 10 runs (235 atoms): 1,196 to 2,361 s each on 16 vCPUs (AMD EPYC).", "r²SCAN relaxation of the stack in our DFT code, 10 runs (235 atoms): 392 to 679 s each on 16 vCPUs (AMD EPYC, Intel Xeon)."]}